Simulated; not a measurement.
{"formula": "SnSb", "space_group": "Cmcm", "property": "electric field gradients and quadrupole couplings", "method": {"name": "r²SCAN+rVV10", "program": "dft", "known_error": "In our tests on 74 crystals, 83 quadrupole couplings of various elements lay typically 10% from the measured ones, and within 25% four times in five, though small ones can be far off."}, "notes": ["The gradients are for atoms at rest. Vzz is the tensor's principal value of largest size. A coupling is the size of eQVzz/h, for the isotope's tabulated quadrupole moment Q (Stone, IAEA, INDC(NDS)-0833, 2021).", "Spin–orbit coupling is left out, which can move the gradients at and beside Sn and Sb. In our tests it moved some heavy elements' by next to nothing, and Bi's in Bi₂Se₃ by over half."], "caution": "Some of these results are doubtful; see the notes after them.", "structure": {"cell": {"a": 5.98, "b": 6.683, "c": 5.96}, "sites": [["Sn", "4c", 0, 0.0371, 0.25], ["Sb", "4c", 0, 0.4675, 0.25]], "relaxed_in": "r²SCAN+rVV10", "starting_structure": "a calculated one from the Alexandria database"}, "values": {"sites": {"Sn": {"Vzz_1e21_V_per_m2": 6.04, "asymmetry": 0.62}, "Sb": {"Vzz_1e21_V_per_m2": 14.3, "asymmetry": 0.82, "Vzz_axis": "along c (towards a neighbouring Sb)", "isotope": "121Sb", "quadrupole_coupling_size_MHz": 187, "highest_NQR_line_MHz": 51.0}}}, "ground_state": {"method": "r²SCAN+rVV10", "program": "dft", "energy_above_hull_meV_per_atom": 25, "magnetic_order": "none"}, "notes_on_the_results": {"notes": ["By Löwdin's projections, Sb's p orbital along the axis of Vzz holds 1.01 electrons, and the two across it 1.13 each on average. These counts move charge from anions to cations, so they compare only between sites with like neighbours, and to about 0.03 electron. In our tests an imbalance of under 0.2 electron followed the gradient poorly.", "At Sn, a coarser mesh of k-points may change the gradient by up to a quarter, or by 0.04 × 10²¹ V/m² where it is small.", "Where the asymmetry is near 1, Vzz's sign and axis say little.", "The remaining notes are on the crystal's structure and ground state.", "The crystal lies 25 meV per atom above another structure of this formula, one built by analogy with a form of GeAs, in space group C2/m.", "Another structure of this formula, one from the Materials Project in space group Fm-3m, lies 19 meV per atom below the crystal."]}, "run_times": {"this_property": ["r²SCAN+rVV10 single point with electric field gradients, 2 runs (4 atoms): 12 s (3,240 k-points) and 17 s (8,664 k-points) on 16 vCPUs.", "r²SCAN+rVV10 single point (4 atoms, 1,936 k-points): 9 s on 16 vCPUs (AMD EPYC).", "Together these used 10 vCPU-minutes."]}}